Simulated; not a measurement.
{"formula": "YScNi2Zn", "space_group": "Imm2", "property": "Bader charges", "method": {"name": "r²SCAN, with Bader's analysis of the density", "program": "our DFT code", "known_error": "In our tests on over 100 crystals, our DFT code's and VASP's mean charges of an element differed by 0.01 e in the median, and by about 0.3 e at most, in perchlorates, where our DFT code's match a calculation with all the electrons."}, "notes": ["A Bader charge is not an oxidation state: in a salt it's usually smaller, and in an alloy it also counts how the atoms share the space.", "Our own script averages the atoms' charges, and gives any maximum of the density on a bond between two like atoms of a non-metal or metalloid to those atoms.", "Electrons between the atoms, as in an electride, count as an atom's unless the density has a maximum there."], "structure": {"cell": {"a": 4.153, "b": 5.235, "c": 7.81}, "sites": [["Y", "2a", 0, 0, 0], ["Sc", "2a", 0, 0, 0.4074], ["Ni", "4d", 0, 0.2699, 0.7021], ["Zn", "2b", 0, 0.5, 0.2028]], "relaxed_in": "r²SCAN", "starting_structure": "a calculated one from the Open Quantum Materials Database"}, "values": {"mean_charges_e": {"Y": 1.51, "Sc": 1.47, "Ni": -1.21, "Zn": -0.57}, "mean_basin_volumes_Å3": {"Y": 15.4, "Sc": 12.2, "Ni": 19.4, "Zn": 18.5}}, "ground_state": {"method": "r²SCAN", "program": "our DFT code", "energy_above_hull_meV_per_atom": 16, "magnetic_order": "none"}, "run_times": {"this_property": ["Our DFT code, r²SCAN single point with Bader charges (5 atoms, 1,152 k-points): 34 s on 4 vCPUs (AMD EPYC)."]}}